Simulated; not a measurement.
{"formula": "CdSnP2", "space_group": "I-42d", "property": "the electronic and static permittivities, Born charges and optical vibrations at Γ", "method": {"name": "the dielectric response, starting from the crystal as relaxed in r²SCAN", "program": "our DFT code", "run_in": "r²SCAN", "as_run": ["Our DFT code calculated the response to a field and the vibrations at Γ by perturbation theory in r²SCAN, for the relaxed crystal."], "by_quantity": ["birefringence: r²SCAN, of the electrons alone, at long wavelengths; in size", "refractive index: r²SCAN, of the electrons alone, at long wavelengths"], "in_general": "Perturbation theory gives the electronic permittivity and, except in most magnets, the Born charges. Where it can't take the ground state's functional, another stands in. Harmonic vibrations give the ions' part. Against measurements, r²SCAN's electronic permittivity was typically 5% off (HSE06's 2%), at worst 31% high or 66% low, and the top frequency 3%. Across 120 crystals, r²SCAN's static permittivity was typically 4% off below 20, and 21% above. Our DFT code gives the electrons' response and force constants. A repeat uses VASP. Our own scripts take slopes where runs give only forces or Berry phases, impose symmetry and sum rules, find the modes, and apply Gonze and Lee's formulas.", "caveats": ["In our tests r²SCAN's ε∞ was 7% above measurement in GaAs, but 29% in Cu₂O, whose band edge has d states."]}, "notes": ["Our DFT code calculated the response to a field and the vibrations at Γ by perturbation theory in r²SCAN, for the relaxed crystal."], "caution": "Some of these results are doubtful; see the notes after them.", "values": {"electronic_permittivity": 10.74, "static_permittivity": 13.5, "refractive_index": 3.277, "birefringence": 0.05, "lowest_optical_vibration_at_Γ_in_cm⁻¹": 60, "highest_vibration_at_Γ_without_the_longitudinal_shift_in_cm⁻¹": 345, "highest_vibration_at_Γ_with_the_longitudinal_shift_in_cm⁻¹": 355}, "structure": {"cell": {"a": 5.933, "c": 11.598}, "sites": [["Cd", "4a", 0, 0, 0], ["Sn", "4b", 0, 0, 0.5], ["P", "8d", 0.2577, 0.25, 0.125]], "relaxed_in": "r²SCAN", "starting_structure": "a calculated one from the Materials Project"}, "notes_on_the_results": {"notes": ["Electronic permittivity ε∞, with the ions held: 10.63 in the plane of a and b and 10.96 along c, with a mean of 10.74. Well below the gap and above the vibrations, the mean gives a refractive index of 3.277, and the birefringence is 0.050, with the higher index for a field along c. In r²SCAN, whose gaps are usually too narrow, the least direct gap is only 0.78 eV, so the index and the figures that follow from it may be too large. In our tests r²SCAN's ε∞ was 7% above measurement in GaAs, but 29% in Cu₂O, whose band edge has d states.", "Born charges in e, as means over directions: Cd +2.07, Sn +2.68, P −2.38 (principal values −2.64, −2.28 and −2.22).", "Static permittivity, with the ions free and the cell held: 13.4 in the plane of a and b and 13.7 along c, with a mean of 13.5. Of the 2.78 that the ions add to the mean, 0.82 comes from the vibration at 306 cm⁻¹ (kinetic energy 79% P and 18% Sn), 0.76 from that at 273 cm⁻¹ (82% P and 11% Cd) and 0.66 from that at 274 cm⁻¹ (86% P and 13% Cd). The lowest vibration that adds 0.1 or more is at 145 cm⁻¹ (51% Sn and 46% Cd), and adds 0.15. The polar vibrations' mean frequency, weighted by what each adds and taken over inverse squares, is 269 cm⁻¹. That leaves out those under 145 cm⁻¹, which together add only 0.05.", "Optical vibrations at Γ, without the longitudinal shift, in cm⁻¹: 60* (×2), 75*, 77, 95* (×2), 145* (×2), 173, 273*, 274* (×2), 283, 295, 306* (×2), 325, 333* (×2), 334, 345*. Those marked * are infrared-active. The lowest one's kinetic energy is 72% Cd, 15% Sn and 13% P, and the highest one's 88% P and 12% Sn. With the field that a long polar wave brings, the highest frequency in any direction is 355 cm⁻¹."], "on_the_method": {"caveats": ["In r²SCAN, whose gaps are usually too narrow, the least direct gap is only 0.78 eV, so the index and the figures that follow from it may be too large."]}}, "run_times": {"this_calculation": ["Our DFT code, r²SCAN DFPT Γ-point phonons, permittivity and Born charges with their ground state (8 atoms, 200 k-points, 3,600-point non-uniform k-mesh for the field's response in a reduced basis): 15 min on 16 vCPUs (AMD EPYC)."]}}